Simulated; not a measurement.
{"material": "Hf₂Pd on SiGe(001)", "family": "metallic compounds on silicon and germanium", "design": {"semiconductor": "SiGe", "face": "(001)", "contact": "Hf2Pd"}, "name": "Hf₂Pd on SiGe(001)", "semiconductor": "SiGe", "semiconductor_face": "(001)", "contact": "Hf2Pd", "contact_structure": "relaxed from COD 1522586", "contact_space_group": "I4/mmm", "spin": "none, so any magnetic order is left out", "terminating_element": null, "segregated_element": null, "method": "Periodic cells of alternating semiconductor and contact, each with two interfaces and its own orientation of the contact, which takes the strain. The learned potential PET-MAD chose each cell's endings and arrangement. Our DFT code then relaxed all but the semiconductor's middle in r²SCAN (PAW, 480 eV). A barrier joins r²SCAN's Fermi level to the bulk's HSE06 band edges through the electrostatic potential in that middle, with spin–orbit coupling in the valence edge. It and the interface energy are means of the cell's two interfaces. The interface energy is against the bulk semiconductor and the strained contact, whose strain energy is the learned potential's, at the chemical potentials given, which are in the middle of any range that is left free, and against the pure element for any added atoms. That with no reservoir has each cell at the potentials that favour it least, of those that the two crystals allow. A relaxation has settled once its forces are under 0.12 eV/Å and the next step promises under 0.03 eV, or once they are under 0.35 eV/Å and two steps have gained under 0.03 eV.", "check_against_measurements": {"summary": "This method failed its comparison with measurements on such contacts. Against published barriers of 12 compound contacts on Si and Ge, half of them sputtered nitrides and most with one reading, it was 0.30 eV off (root mean square). The difference between two contacts was 0.36 eV off, which is worse than the 0.26 eV of predicting none, and had the right sign in only 7 of 18 pairs that differ by 0.2 eV or more. Three of the nitrides, including the worst miss, had an amorphous layer at the interface, which the calculation lacks, but it fails without them too. SiGe and interface energies are unchecked. So these values are this method's, and aren't known to be a real contact's.", "properties": {}}, "notes": ["every interface is clean and at 0 K; the search lets the outer 3 to 4 Å of each crystal mix, which for a reactive metal can take up most or all of the contact, as that may be only 11 Å thick", "the search is short and can miss the lowest arrangement, and the barriers have no image lowering or band bending", "the k-mesh is shifted to leave out the zone's centre, so states at a band's very edge aren't sampled; a negative barrier means that the Fermi level lies in the band, and its size is rough", "VASP supplied the band edges' small steps from the k-mesh to the true extrema, and the spin–orbit shift", "SiGe is an ordered crystal, which stands for the alloy with equal parts"], "caution": "Some of these results are doubtful; see the notes after them.", "electron_barrier_eV": 0.46, "hole_barrier_eV": 0.57, "hse06_band_gap_eV": 1.03, "interface_energy_J_per_m2": 0.29, "interface_energy_with_no_reservoir_J_per_m2": 0.31, "values_are": "means over the cells", "cells_without_a_result": 0, "barrier_standard_error_eV": 0.08, "barrier_standard_error_is": "from the 0.14 eV by which such a contact's cells usually scatter", "chemical_potentials_against_the_elements_eV": {"Si": 0.01, "Ge": 0.01, "Hf": -0.39, "Pd": -0.78}, "cells": [{"contact_face": "(001)", "contact_strains_percent": [-5.2, -5.2], "area_angstrom2": 76.9, "formula": "Ge40Hf50Pd25Si41", "electron_barrier_eV": 0.37, "hole_barrier_eV": 0.66, "interface_energy_J_per_m2": 0.31, "depth_of_the_deepest_atom_whose_bonding_differs_from_the_bulks_angstrom": 4.3, "k_mesh": [4, 4, 1], "largest_force_eV_per_angstrom": 0.083, "relaxation_settled": true, "thickest_mixed_layer_angstrom": 3.8, "contact_atoms": 75, "contact_atoms_over_3.6_angstrom_from_the_semiconductors": 46, "structure_from_the_learned_potential": {"lattice_angstrom": [[3.921, 7.841, 0.0], [-7.841, 3.921, 0.0], [-0.387, -1.211, 39.957]], "species": ["Pd", "Pd", "Pd", "Pd", "Pd", "Pd", "Pd", "Pd", "Si", "Hf", "Hf", "Hf", "Hf", "Hf", "Hf", "Hf", "Si", "Ge", "Ge", "Si", "Ge", "Ge", "Pd", "Ge", "Hf", "Hf", "Si", "Si", "Si", "Si", "Si", "Ge", "Ge", "Ge", "Ge", "Ge", "Si", "Si", "Si", "Si", "Si", "Ge", "Ge", "Ge", "Ge", "Ge", "Si", "Si", "Si", "Si", "Si", "Ge", "Ge", "Ge", "Ge", "Ge", "Si", "Si", "Si", "Si", "Si", "Ge", "Ge", "Ge", "Ge", "Ge", "Si", "Si", "Si", "Si", "Si", "Ge", "Ge", "Ge", "Ge", "Ge", "Si", "Si", "Si", "Si", "Si", "Ge", "Ge", "Ge", "Ge", "Ge", "Si", "Si", "Si", "Si", "Si", "Ge", "Ge", "Hf", "Ge", "Ge", "Si", "Ge", "Si", "Si", "Hf", "Hf", "Hf", "Hf", "Hf", "Hf", "Hf", "Hf", "Pd", "Pd", "Pd", "Pd", "Pd", "Pd", "Pd", "Pd", "Hf", "Hf", "Hf", "Hf", "Hf", "Hf", "Hf", "Hf", "Hf", "Hf", "Hf", "Hf", "Hf", "Hf", "Hf", "Hf", "Pd", "Pd", "Pd", "Pd", "Pd", "Pd", "Pd", "Pd", "Hf", "Hf", "Hf", "Hf", "Hf", "Hf", "Hf", "Hf", "Hf", "Hf", "Hf", "Hf", "Hf", "Hf", "Hf", "Hf"], "cartesian_positions_angstrom": [[-2.222, 9.902, -14.872], [-4.282, 5.978, -14.883], [-1.471, 7.081, -14.864], [-3.3, 3.013, -14.842], [-5.232, 8.724, -14.734], [-7.037, 5.083, -14.657], [-0.391, 3.71, -14.65], [1.704, 8.302, -14.48], [-2.301, 5.031, -13.622], [0.541, 5.861, -13.364], [-4.131, 10.921, -13.314], [-3.5, 7.702, -12.876], [-0.525, 8.916, -12.884], [-4.839, 4.155, -12.802], [-6.323, 6.864, -12.532], [-1.657, 2.63, -12.388], [1.724, 7.845, -11.884], [-1.469, 6.566, -11.677], [-2.541, 9.977, -11.431], [2.461, 5.307, -11.413], [-4.134, 5.84, -10.634], [-3.924, 2.748, -10.608], [0.051, 5.006, -10.536], [0.032, 2.559, -10.228], [3.606, 7.686, -10.072], [0.114, 7.856, -9.809], [-2.007, 5.757, -9.267], [-2.038, 2.049, -9.112], [1.9, 5.8, -9.086], [-1.921, 9.914, -9.087], [-5.86, 5.942, -8.992], [-1.994, 7.789, -7.77], [1.998, 7.835, -7.614], [-5.903, 3.961, -7.603], [-1.996, 3.956, -7.624], [-5.856, 7.866, -7.568], [-0.034, 7.836, -6.292], [-3.932, 3.925, -6.228], [-3.884, 7.841, -6.248], [0.001, 0.003, -6.209], [-0.014, 3.926, -6.247], [-3.921, 1.96, -4.852], [-3.921, 5.881, -4.852], [-3.921, 9.802, -4.852], [0.0, 1.96, -4.852], [0.0, 5.881, -4.852], [1.96, 5.881, -3.465], [-1.96, 1.96, -3.465], [-1.96, 5.881, -3.465], [-1.96, 9.802, -3.465], [-5.881, 5.881, -3.465], [1.96, 7.841, -2.079], [-1.96, 3.921, -2.079], [-1.96, 7.841, -2.079], [-5.881, 3.921, -2.079], [1.96, 3.921, -2.079], [-3.921, 7.841, -0.693], [0.0, 0.0, -0.693], [0.0, 3.921, -0.693], [0.0, 7.841, -0.693], [-3.921, 3.921, -0.693], [-3.921, 9.802, 0.693], [0.0, 1.96, 0.693], [0.0, 5.881, 0.693], [-3.921, 1.96, 0.693], [-3.921, 5.881, 0.693], [-1.96, 5.881, 2.079], [-1.96, 9.802, 2.079], [-5.881, 5.881, 2.079], [1.96, 5.881, 2.079], [-1.96, 1.96, 2.079], [-1.96, 7.841, 3.465], [-5.881, 3.921, 3.465], [1.96, 3.921, 3.465], [1.96, 7.841, 3.465], [-1.96, 3.921, 3.465], [0.0, 3.921, 4.852], [0.0, 7.841, 4.852], [-3.921, 3.921, 4.852], [-3.921, 7.841, 4.852], [0.0, 0.0, 4.852], [0.014, 5.841, 6.229], [-3.918, 1.943, 6.271], [-3.925, 5.882, 6.231], [-4.01, 9.793, 6.259], [-0.021, 2.016, 6.237], [-1.955, 5.216, 7.425], [-1.914, 2.817, 7.533], [-5.884, 6.068, 7.619], [-2.034, 9.613, 7.612], [1.888, 5.731, 7.757], [-6.004, 3.932, 8.612], [-5.624, 7.802, 9.312], [-3.818, 1.956, 9.465], [1.263, 7.126, 9.61], [-1.748, 5.757, 9.733], [-2.481, 8.683, 9.844], [-1.121, 2.771, 9.86], [3.843, 7.658, 9.968], [-4.232, 4.595, 10.067], [-6.583, 5.846, 11.162], [0.289, 4.751, 11.318], [-4.703, 9.562, 11.459], [-3.67, 6.764, 11.472], [-0.708, 7.641, 11.534], [-1.87, 10.715, 11.607], [2.236, 8.672, 11.763], [-2.616, 3.781, 11.896], [0.084, 9.611, 13.285], [-5.621, 7.676, 13.324], [-0.495, 2.804, 13.343], [-4.769, 4.832, 13.366], [-2.721, 8.663, 13.395], [1.226, 6.664, 13.428], [-1.626, 5.8, 13.437], [-3.658, 11.649, 13.494], [-3.668, 6.71, 15.227], [-2.693, 3.77, 15.255], [0.261, 4.744, 15.267], [-6.591, 5.754, 15.286], [-1.689, 10.643, 15.262], [-0.721, 7.723, 15.262], [2.195, 8.718, 15.236], [-4.649, 9.648, 15.228], [-5.611, 7.704, 17.425], [-4.631, 4.763, 17.428], [-1.713, 5.743, 17.399], [-0.737, 2.8, 17.42], [-3.674, 11.624, 17.398], [-2.688, 8.679, 17.408], [0.262, 9.67, 17.438], [1.241, 6.734, 17.396], [0.245, 4.771, 19.233], [-6.601, 5.737, 19.262], [-3.653, 6.72, 19.304], [-2.687, 3.795, 19.296], [2.215, 8.687, 19.294], [-4.636, 9.665, 19.254], [-1.702, 10.644, 19.265], [-0.734, 7.703, 19.263], [-5.637, 7.711, 21.11], [-4.644, 4.756, 21.156], [-1.694, 5.744, 21.145], [-0.718, 2.815, 21.115], [-3.657, 11.609, 21.102], [-2.683, 8.688, 21.141], [0.248, 9.662, 21.143], [1.231, 6.706, 21.09], [0.289, 4.777, 23.287], [-6.65, 5.745, 23.28], [-3.698, 6.764, 23.262], [-2.632, 3.765, 23.296], [2.236, 8.635, 23.244], [-4.69, 9.683, 23.288], [-1.734, 10.645, 23.309], [-0.668, 7.676, 23.318]]}, "structure_relaxed_in_r2scan": {"lattice_angstrom": [[3.921, 7.841, 0.0], [-7.841, 3.921, 0.0], [-0.577, -1.34, 39.995]], "species": ["Pd", "Pd", "Pd", "Pd", "Pd", "Pd", "Pd", "Pd", "Si", "Hf", "Hf", "Hf", "Hf", "Hf", "Hf", "Hf", "Si", "Ge", "Ge", "Si", "Ge", "Ge", "Pd", "Ge", "Hf", "Hf", "Si", "Si", "Si", "Si", "Si", "Ge", "Ge", "Ge", "Ge", "Ge", "Si", "Si", "Si", "Si", "Si", "Ge", "Ge", "Ge", "Ge", "Ge", "Si", "Si", "Si", "Si", "Si", "Ge", "Ge", "Ge", "Ge", "Ge", "Si", "Si", "Si", "Si", "Si", "Ge", "Ge", "Ge", "Ge", "Ge", "Si", "Si", "Si", "Si", "Si", "Ge", "Ge", "Ge", "Ge", "Ge", "Si", "Si", "Si", "Si", "Si", "Ge", "Ge", "Ge", "Ge", "Ge", "Si", "Si", "Si", "Si", "Si", "Ge", "Ge", "Hf", "Ge", "Ge", "Si", "Ge", "Si", "Si", "Hf", "Hf", "Hf", "Hf", "Hf", "Hf", "Hf", "Hf", "Pd", "Pd", "Pd", "Pd", "Pd", "Pd", "Pd", "Pd", "Hf", "Hf", "Hf", "Hf", "Hf", "Hf", "Hf", "Hf", "Hf", "Hf", "Hf", "Hf", "Hf", "Hf", "Hf", "Hf", "Pd", "Pd", "Pd", "Pd", "Pd", "Pd", "Pd", "Pd", "Hf", "Hf", "Hf", "Hf", "Hf", "Hf", "Hf", "Hf", "Hf", "Hf", "Hf", "Hf", "Hf", "Hf", "Hf", "Hf"], "cartesian_positions_angstrom": [[-2.108, 10.016, -14.876], [-4.143, 6.263, -14.784], [-1.398, 7.198, -14.768], [-3.08, 3.045, -15.036], [-4.915, 9.059, -14.799], [-6.905, 5.362, -14.506], [-0.172, 4.087, -14.98], [2.042, 8.202, -14.54], [-2.177, 5.095, -13.757], [0.839, 5.97, -13.38], [-3.822, 11.088, -13.015], [-3.315, 8.0, -12.688], [-0.234, 9.048, -13.045], [-4.682, 4.308, -12.91], [-6.069, 6.971, -12.346], [-1.206, 2.575, -12.872], [1.828, 7.998, -11.778], [-1.333, 6.552, -11.929], [-1.992, 10.144, -11.21], [2.543, 5.509, -11.321], [-4.016, 5.895, -10.63], [-3.276, 2.946, -11.066], [0.074, 5.138, -10.533], [-0.104, 2.669, -10.3], [3.681, 7.728, -9.92], [-0.156, 8.089, -9.998], [-1.951, 5.721, -9.252], [-2.092, 2.0, -9.066], [1.79, 5.89, -9.046], [-2.322, 9.813, -8.87], [-5.905, 5.98, -9.095], [-2.001, 7.707, -7.71], [2.0, 7.862, -7.572], [-5.829, 3.977, -7.647], [-1.974, 3.929, -7.62], [-5.864, 7.884, -7.618], [-0.03, 7.831, -6.269], [-3.896, 3.935, -6.219], [-3.919, 7.822, -6.244], [0.07, 0.013, -6.21], [0.006, 3.919, -6.246], [-3.921, 1.96, -4.852], [-3.921, 5.881, -4.852], [-3.921, 9.802, -4.852], [0.0, 1.96, -4.852], [0.0, 5.881, -4.852], [1.96, 5.881, -3.465], [-1.96, 1.96, -3.465], [-1.96, 5.881, -3.465], [-1.96, 9.802, -3.465], [-5.881, 5.881, -3.465], [1.96, 7.841, -2.079], [-1.96, 3.921, -2.079], [-1.96, 7.841, -2.079], [-5.881, 3.921, -2.079], [1.96, 3.921, -2.079], [-3.921, 7.841, -0.693], [0.0, 0.0, -0.693], [0.0, 3.921, -0.693], [0.0, 7.841, -0.693], [-3.921, 3.921, -0.693], [-3.921, 9.802, 0.693], [0.0, 1.96, 0.693], [0.0, 5.881, 0.693], [-3.921, 1.96, 0.693], [-3.921, 5.881, 0.693], [-1.96, 5.881, 2.079], [-1.96, 9.802, 2.079], [-5.881, 5.881, 2.079], [1.96, 5.881, 2.079], [-1.96, 1.96, 2.079], [-1.96, 7.841, 3.465], [-5.881, 3.921, 3.465], [1.96, 3.921, 3.465], [1.96, 7.841, 3.465], [-1.96, 3.921, 3.465], [0.0, 3.921, 4.852], [0.0, 7.841, 4.852], [-3.921, 3.921, 4.852], [-3.921, 7.841, 4.852], [0.0, 0.0, 4.852], [0.024, 5.843, 6.244], [-3.912, 1.941, 6.303], [-3.9, 5.884, 6.204], [-4.047, 9.797, 6.268], [-0.035, 2.013, 6.219], [-1.953, 5.214, 7.425], [-1.899, 2.822, 7.529], [-5.871, 6.072, 7.525], [-2.07, 9.641, 7.614], [1.876, 5.73, 7.818], [-5.982, 3.979, 8.556], [-5.602, 7.714, 9.289], [-3.86, 1.981, 9.462], [1.231, 7.186, 9.616], [-1.816, 5.722, 9.746], [-2.526, 8.758, 9.836], [-1.118, 2.714, 9.849], [3.872, 7.718, 9.949], [-4.252, 4.595, 10.088], [-6.587, 5.839, 11.227], [0.294, 4.748, 11.27], [-4.735, 9.588, 11.406], [-3.719, 6.792, 11.432], [-0.761, 7.618, 11.521], [-1.888, 10.735, 11.658], [2.233, 8.639, 11.787], [-2.592, 3.785, 11.893], [0.047, 9.607, 13.193], [-5.641, 7.7, 13.296], [-0.506, 2.788, 13.34], [-4.76, 4.85, 13.367], [-2.76, 8.697, 13.365], [1.186, 6.641, 13.407], [-1.668, 5.818, 13.482], [-3.643, 11.671, 13.569], [-3.69, 6.727, 15.225], [-2.72, 3.77, 15.276], [0.236, 4.75, 15.235], [-6.604, 5.758, 15.334], [-1.682, 10.65, 15.317], [-0.726, 7.754, 15.27], [2.181, 8.73, 15.258], [-4.668, 9.667, 15.198], [-5.626, 7.738, 17.388], [-4.628, 4.786, 17.43], [-1.715, 5.76, 17.348], [-0.752, 2.827, 17.408], [-3.704, 11.622, 17.368], [-2.718, 8.683, 17.376], [0.258, 9.665, 17.452], [1.23, 6.724, 17.357], [0.233, 4.766, 19.295], [-6.626, 5.751, 19.185], [-3.665, 6.746, 19.344], [-2.693, 3.784, 19.285], [2.212, 8.71, 19.316], [-4.638, 9.679, 19.311], [-1.72, 10.647, 19.204], [-0.749, 7.726, 19.246], [-5.644, 7.71, 21.108], [-4.674, 4.75, 21.168], [-1.714, 5.75, 21.116], [-0.735, 2.802, 21.194], [-3.641, 11.64, 21.148], [-2.668, 8.731, 21.189], [0.226, 9.687, 21.238], [1.225, 6.75, 21.094], [0.284, 4.818, 23.235], [-6.602, 5.778, 23.329], [-3.685, 6.767, 23.217], [-2.686, 3.838, 23.283], [2.243, 8.609, 23.275], [-4.688, 9.685, 23.268], [-1.768, 10.684, 23.397], [-0.718, 7.646, 23.311]]}}, {"contact_face": "(101)", "contact_strains_percent": [5.3, -5.2], "area_angstrom2": 92.2, "formula": "Ge53Hf42Pd22Si54", "electron_barrier_eV": 0.6, "hole_barrier_eV": 0.43, "interface_energy_J_per_m2": 0.25, "rough_electron_barriers_at_the_semiconductors_upper_and_lower_faces_from_the_field_in_its_middle_eV": [0.72, 0.49], "depth_of_the_deepest_atom_whose_bonding_differs_from_the_bulks_angstrom": 4.3, "k_mesh": [4, 2, 1], "largest_force_eV_per_angstrom": 0.086, "relaxation_settled": true, "thickest_mixed_layer_angstrom": 5.1, "contact_atoms": 64, "contact_atoms_over_3.6_angstrom_from_the_semiconductors": 23, "structure_from_the_learned_potential": {"lattice_angstrom": [[-7.841, 0.0, 0.0], [-3.921, -11.762, 0.0], [-0.337, -2.682, 36.928]], "species": ["Hf", "Hf", "Hf", "Hf", "Hf", "Pd", "Pd", "Pd", "Pd", "Pd", "Hf", "Hf", "Hf", "Hf", "Hf", "Hf", "Hf", "Hf", "Hf", "Hf", "Ge", "Ge", "Ge", "Ge", "Ge", "Si", "Pd", "Si", "Hf", "Si", "Si", "Si", "Si", "Ge", "Ge", "Ge", "Ge", "Ge", "Ge", "Si", "Si", "Si", "Si", "Si", "Si", "Ge", "Ge", "Ge", "Ge", "Ge", "Ge", "Si", "Si", "Si", "Si", "Si", "Si", "Ge", "Ge", "Ge", "Ge", "Ge", "Ge", "Si", "Si", "Si", "Si", "Si", "Si", "Ge", "Ge", "Ge", "Ge", "Ge", "Ge", "Si", "Si", "Si", "Si", "Si", "Si", "Ge", "Ge", "Ge", "Ge", "Ge", "Ge", "Si", "Si", "Si", "Si", "Si", "Si", "Ge", "Ge", "Ge", "Ge", "Ge", "Ge", "Si", "Si", "Si", "Si", "Si", "Si", "Ge", "Ge", "Ge", "Ge", "Ge", "Ge", "Si", "Si", "Si", "Si", "Si", "Pd", "Pd", "Ge", "Ge", "Ge", "Si", "Hf", "Ge", "Si", "Pd", "Pd", "Si", "Hf", "Hf", "Si", "Pd", "Ge", "Si", "Ge", "Hf", "Pd", "Hf", "Hf", "Hf", "Si", "Hf", "Si", "Hf", "Hf", "Hf", "Pd", "Pd", "Pd", "Pd", "Pd", "Hf", "Hf", "Hf", "Hf", "Hf", "Hf", "Hf", "Hf", "Hf", "Hf", "Pd", "Pd", "Pd", "Pd", "Pd", "Hf", "Hf", "Hf", "Hf", "Hf"], "cartesian_positions_angstrom": [[-4.507, -1.632, -14.821], [-6.018, -10.906, -14.631], [-9.218, -6.214, -14.623], [-6.823, -4.145, -14.64], [-3.808, -8.454, -14.509], [-2.082, -1.586, -13.516], [-4.028, -3.95, -13.352], [-5.741, -6.286, -13.298], [-9.175, -8.686, -13.257], [-11.19, -10.885, -13.409], [-6.743, -1.855, -12.821], [-8.308, -11.156, -12.594], [-6.028, -9.049, -12.341], [-8.998, -3.923, -12.472], [-3.207, -6.365, -12.23], [-7.951, -6.758, -11.818], [-4.044, -1.958, -11.37], [-5.334, -11.87, -11.33], [-5.994, -4.306, -11.026], [-3.328, -9.223, -11.08], [-5.313, -7.024, -10.734], [-10.374, -11.826, -10.898], [-8.168, -9.102, -10.45], [-3.206, -4.258, -10.481], [-7.864, -2.346, -10.26], [-1.928, -7.272, -9.749], [-8.768, -5.11, -9.793], [-5.594, -9.741, -9.385], [-7.873, -11.528, -9.379], [-2.205, -1.938, -9.184], [-5.678, -2.091, -9.126], [-6.636, -5.945, -8.937], [-10.009, -9.794, -8.783], [-5.75, -11.696, -7.719], [-5.959, -7.926, -7.72], [-5.808, -4.006, -7.649], [-1.916, -3.9, -7.745], [-9.834, -7.876, -7.433], [-5.889, -0.164, -7.522], [-7.824, -7.859, -6.207], [-7.825, -3.896, -6.289], [-4.028, -7.811, -6.249], [-3.838, -3.958, -6.293], [-3.845, 0.012, -6.239], [-0.003, -0.008, -6.221], [-7.841, -5.881, -4.852], [-7.841, -1.96, -4.852], [-3.921, -5.881, -4.852], [-3.921, -1.96, -4.852], [-7.841, -9.802, -4.852], [-3.921, -9.802, -4.852], [-5.881, -9.802, -3.465], [-5.881, -5.881, -3.465], [-9.802, -9.802, -3.465], [-1.96, -5.881, -3.465], [-1.96, -1.96, -3.465], [-5.881, -1.96, -3.465], [-5.881, -7.841, -2.079], [-5.881, -3.921, -2.079], [-9.802, -7.841, -2.079], [-1.96, -3.921, -2.079], [-5.881, -11.762, -2.079], [-9.802, -11.762, -2.079], [-3.921, -11.762, -0.693], [-3.921, -7.841, -0.693], [-7.841, -11.762, -0.693], [-7.841, -7.841, -0.693], [-7.841, -3.921, -0.693], [-3.921, -3.921, -0.693], [-3.921, -9.802, 0.693], [-3.921, -5.881, 0.693], [-7.841, -9.802, 0.693], [-7.841, -5.881, 0.693], [-7.841, -1.96, 0.693], [-3.921, -1.96, 0.693], [-5.881, -1.96, 2.079], [-9.802, -9.802, 2.079], [-1.96, -1.96, 2.079], [-5.881, -9.802, 2.079], [-5.881, -5.881, 2.079], [-1.96, -5.881, 2.079], [-9.802, -11.762, 3.465], [-9.802, -7.841, 3.465], [-5.881, -11.762, 3.465], [-5.881, -7.841, 3.465], [-5.881, -3.921, 3.465], [-1.96, -3.921, 3.465], [-3.921, -3.921, 4.852], [-7.841, -11.762, 4.852], [-7.841, -3.921, 4.852], [-3.921, -11.762, 4.852], [-3.921, -7.841, 4.852], [-7.841, -7.841, 4.852], [-3.896, -1.973, 6.227], [-7.911, -9.832, 6.252], [-7.769, -1.974, 6.27], [-3.977, -9.813, 6.258], [-3.882, -5.846, 6.247], [-7.847, -5.859, 6.216], [-5.882, -5.838, 7.569], [-1.934, -2.012, 7.591], [-5.965, -9.882, 7.647], [-9.877, -9.871, 7.682], [-1.92, -5.747, 7.665], [-5.785, -2.053, 7.699], [-6.072, -7.816, 8.83], [-9.87, -7.781, 8.88], [-2.017, -0.139, 9.047], [-5.96, -0.098, 9.097], [-5.744, -4.039, 9.157], [-1.665, -3.789, 9.183], [-4.145, -8.013, 10.156], [-7.964, -7.54, 10.324], [-7.883, -11.744, 10.506], [-7.973, -0.614, 10.508], [-3.593, -4.338, 10.6], [-7.586, -3.234, 10.758], [-2.493, -6.619, 11.215], [-4.095, -10.076, 11.368], [-5.184, -2.379, 11.417], [-7.709, -9.55, 11.577], [-8.118, -5.511, 11.654], [-2.4, -2.228, 11.957], [-4.953, -6.766, 12.137], [-9.865, -10.135, 12.554], [-4.562, -0.393, 12.906], [-6.083, -4.589, 12.89], [-5.651, -9.167, 13.048], [-7.254, -1.401, 13.237], [-2.987, -5.11, 13.392], [-8.328, -3.9, 13.486], [-3.288, -8.277, 13.578], [-8.791, -6.994, 13.987], [-4.542, -2.777, 13.907], [-2.294, -0.095, 13.997], [-7.954, -9.525, 14.471], [-10.453, -10.783, 14.731], [-5.826, -6.913, 14.754], [-1.985, -2.596, 15.115], [-6.544, -3.307, 15.731], [-3.955, -5.07, 15.89], [-4.669, -0.693, 15.802], [-7.644, -0.886, 15.948], [-5.167, -9.96, 15.793], [-8.982, -5.224, 16.13], [-2.857, -7.654, 16.13], [-7.746, -7.769, 16.598], [-2.082, -0.533, 16.938], [-3.705, -2.945, 17.286], [-6.153, -5.467, 17.227], [-10.706, -10.196, 17.377], [-6.314, -0.882, 18.336], [-8.662, -2.974, 18.122], [-3.272, -5.515, 18.464], [-5.309, -7.952, 18.032], [-7.834, -10.155, 17.911], [-4.951, -10.687, 19.21], [-3.42, -1.085, 19.277], [-5.711, -3.544, 19.19], [-8.143, -5.93, 19.071], [-10.255, -8.262, 19.187], [-2.63, -3.584, 20.242], [-5.559, -6.106, 20.078], [-7.382, -8.459, 20.012], [-9.812, -10.731, 20.226], [-0.348, -1.362, 20.396], [-5.522, -1.422, 21.453], [-7.821, -3.919, 21.315], [-2.269, -6.168, 21.397], [-4.595, -8.411, 21.298], [-7.086, -10.714, 21.555]]}, "structure_relaxed_in_r2scan": {"lattice_angstrom": [[-7.841, 0.0, 0.0], [-3.921, -11.762, 0.0], [-0.414, -2.662, 36.957]], "species": ["Hf", "Hf", "Hf", "Hf", "Hf", "Pd", "Pd", "Pd", "Pd", "Pd", "Hf", "Hf", "Hf", "Hf", "Hf", "Hf", "Hf", "Hf", "Hf", "Hf", "Ge", "Ge", "Ge", "Ge", "Ge", "Si", "Pd", "Si", "Hf", "Si", "Si", "Si", "Si", "Ge", "Ge", "Ge", "Ge", "Ge", "Ge", "Si", "Si", "Si", "Si", "Si", "Si", "Ge", "Ge", "Ge", "Ge", "Ge", "Ge", "Si", "Si", "Si", "Si", "Si", "Si", "Ge", "Ge", "Ge", "Ge", "Ge", "Ge", "Si", "Si", "Si", "Si", "Si", "Si", "Ge", "Ge", "Ge", "Ge", "Ge", "Ge", "Si", "Si", "Si", "Si", "Si", "Si", "Ge", "Ge", "Ge", "Ge", "Ge", "Ge", "Si", "Si", "Si", "Si", "Si", "Si", "Ge", "Ge", "Ge", "Ge", "Ge", "Ge", "Si", "Si", "Si", "Si", "Si", "Si", "Ge", "Ge", "Ge", "Ge", "Ge", "Ge", "Si", "Si", "Si", "Si", "Si", "Pd", "Pd", "Ge", "Ge", "Ge", "Si", "Hf", "Ge", "Si", "Pd", "Pd", "Si", "Hf", "Hf", "Si", "Pd", "Ge", "Si", "Ge", "Hf", "Pd", "Hf", "Hf", "Hf", "Si", "Hf", "Si", "Hf", "Hf", "Hf", "Pd", "Pd", "Pd", "Pd", "Pd", "Hf", "Hf", "Hf", "Hf", "Hf", "Hf", "Hf", "Hf", "Hf", "Hf", "Pd", "Pd", "Pd", "Pd", "Pd", "Hf", "Hf", "Hf", "Hf", "Hf"], "cartesian_positions_angstrom": [[-4.465, -1.649, -14.8], [-6.057, -10.926, -14.625], [-9.21, -6.222, -14.651], [-6.789, -4.14, -14.737], [-3.871, -8.494, -14.53], [-2.059, -1.602, -13.477], [-3.92, -3.977, -13.366], [-5.814, -6.248, -13.291], [-9.228, -8.71, -13.372], [-11.218, -10.92, -13.464], [-6.715, -1.882, -12.828], [-8.353, -11.157, -12.598], [-6.066, -9.042, -12.321], [-8.922, -3.978, -12.521], [-3.21, -6.406, -12.291], [-7.997, -6.834, -11.825], [-4.021, -1.981, -11.372], [-5.35, -11.881, -11.321], [-5.985, -4.31, -11.011], [-3.36, -9.247, -11.109], [-5.286, -6.99, -10.727], [-10.403, -11.803, -10.904], [-8.101, -9.106, -10.342], [-3.195, -4.308, -10.515], [-7.909, -2.409, -10.287], [-1.964, -7.297, -9.76], [-8.772, -5.144, -9.816], [-5.601, -9.716, -9.36], [-7.896, -11.552, -9.379], [-2.249, -1.99, -9.183], [-5.709, -2.092, -9.18], [-6.645, -5.941, -8.917], [-10.038, -9.796, -8.801], [-5.762, -11.701, -7.729], [-5.974, -7.926, -7.694], [-5.836, -3.989, -7.648], [-1.913, -3.937, -7.748], [-9.852, -7.897, -7.437], [-5.885, -0.211, -7.526], [-7.843, -7.854, -6.195], [-7.837, -3.894, -6.277], [-4.038, -7.813, -6.236], [-3.848, -3.959, -6.296], [-3.843, 0.019, -6.239], [-0.008, -0.011, -6.215], [-7.841, -5.881, -4.852], [-7.841, -1.96, -4.852], [-3.921, -5.881, -4.852], [-3.921, -1.96, -4.852], [-7.841, -9.802, -4.852], [-3.921, -9.802, -4.852], [-5.881, -9.802, -3.465], [-5.881, -5.881, -3.465], [-9.802, -9.802, -3.465], [-1.96, -5.881, -3.465], [-1.96, -1.96, -3.465], [-5.881, -1.96, -3.465], [-5.881, -7.841, -2.079], [-5.881, -3.921, -2.079], [-9.802, -7.841, -2.079], [-1.96, -3.921, -2.079], [-5.881, -11.762, -2.079], [-9.802, -11.762, -2.079], [-3.921, -11.762, -0.693], [-3.921, -7.841, -0.693], [-7.841, -11.762, -0.693], [-7.841, -7.841, -0.693], [-7.841, -3.921, -0.693], [-3.921, -3.921, -0.693], [-3.921, -9.802, 0.693], [-3.921, -5.881, 0.693], [-7.841, -9.802, 0.693], [-7.841, -5.881, 0.693], [-7.841, -1.96, 0.693], [-3.921, -1.96, 0.693], [-5.881, -1.96, 2.079], [-9.802, -9.802, 2.079], [-1.96, -1.96, 2.079], [-5.881, -9.802, 2.079], [-5.881, -5.881, 2.079], [-1.96, -5.881, 2.079], [-9.802, -11.762, 3.465], [-9.802, -7.841, 3.465], [-5.881, -11.762, 3.465], [-5.881, -7.841, 3.465], [-5.881, -3.921, 3.465], [-1.96, -3.921, 3.465], [-3.921, -3.921, 4.852], [-7.841, -11.762, 4.852], [-7.841, -3.921, 4.852], [-3.921, -11.762, 4.852], [-3.921, -7.841, 4.852], [-7.841, -7.841, 4.852], [-3.882, -1.973, 6.223], [-7.906, -9.834, 6.246], [-7.763, -1.971, 6.264], [-3.961, -9.81, 6.25], [-3.894, -5.84, 6.254], [-7.865, -5.853, 6.217], [-5.902, -5.823, 7.563], [-1.916, -2.002, 7.59], [-5.95, -9.867, 7.615], [-9.864, -9.88, 7.675], [-1.932, -5.742, 7.679], [-5.773, -2.037, 7.684], [-6.077, -7.81, 8.806], [-9.87, -7.792, 8.896], [-1.979, -0.103, 9.022], [-5.907, -0.092, 9.109], [-5.764, -4.01, 9.146], [-1.636, -3.775, 9.198], [-4.179, -8.024, 10.15], [-7.929, -7.576, 10.331], [-7.82, -11.776, 10.518], [-7.926, -0.6, 10.486], [-3.639, -4.318, 10.565], [-7.592, -3.253, 10.84], [-2.608, -6.527, 11.126], [-4.125, -10.069, 11.402], [-5.223, -2.446, 11.465], [-7.695, -9.574, 11.607], [-8.147, -5.715, 11.83], [-2.479, -2.204, 11.88], [-4.969, -6.794, 12.183], [-9.87, -10.102, 12.56], [-4.606, -0.378, 12.952], [-6.135, -4.592, 13.005], [-5.628, -9.158, 13.096], [-7.301, -1.347, 13.203], [-3.037, -5.094, 13.364], [-8.403, -3.806, 13.324], [-3.253, -8.25, 13.575], [-8.767, -7.02, 13.943], [-4.559, -2.75, 13.928], [-2.23, -0.146, 13.981], [-7.952, -9.552, 14.487], [-10.473, -10.774, 14.718], [-5.789, -6.944, 14.789], [-2.007, -2.662, 15.142], [-6.523, -3.25, 15.778], [-3.852, -5.103, 15.875], [-4.564, -0.64, 15.846], [-7.641, -0.868, 15.895], [-5.197, -9.996, 15.839], [-8.862, -5.267, 16.062], [-2.808, -7.717, 16.136], [-7.704, -7.769, 16.625], [-1.98, -0.607, 17.038], [-3.8, -2.988, 17.271], [-6.111, -5.445, 17.209], [-10.725, -10.207, 17.368], [-6.356, -0.892, 18.299], [-8.635, -3.07, 18.136], [-3.176, -5.516, 18.432], [-5.252, -7.933, 18.022], [-7.841, -10.159, 17.915], [-5.005, -10.638, 19.24], [-3.467, -1.088, 19.283], [-5.726, -3.557, 19.18], [-8.091, -5.949, 19.088], [-10.252, -8.301, 19.244], [-2.666, -3.55, 20.239], [-5.435, -6.126, 20.077], [-7.336, -8.433, 19.926], [-10.111, -10.81, 20.331], [-0.448, -1.328, 20.389], [-5.586, -1.458, 21.441], [-7.849, -3.902, 21.292], [-2.276, -6.122, 21.408], [-4.63, -8.408, 21.339], [-7.195, -10.702, 21.544]]}}, {"contact_face": "(001)", "contact_strains_percent": [6.5, -5.5], "area_angstrom2": 107.6, "formula": "Ge57Hf62Pd31Si62", "electron_barrier_eV": 0.41, "hole_barrier_eV": 0.63, "interface_energy_J_per_m2": 0.31, "depth_of_the_deepest_atom_whose_bonding_differs_from_the_bulks_angstrom": 4.4, "k_mesh": [4, 2, 1], "largest_force_eV_per_angstrom": 0.051, "relaxation_settled": true, "thickest_mixed_layer_angstrom": 4.7, "contact_atoms": 93, "contact_atoms_over_3.6_angstrom_from_the_semiconductors": 51, "structure_from_the_learned_potential": {"lattice_angstrom": [[3.921, 7.841, 0.0], [-11.762, 3.921, 0.0], [4.124, 1.066, 39.613]], "species": ["Pd", "Pd", "Pd", "Pd", "Pd", "Pd", "Pd", "Pd", "Hf", "Si", "Pd", "Ge", "Si", "Si", "Hf", "Si", "Hf", "Hf", "Ge", "Hf", "Hf", "Si", "Si", "Si", "Hf", "Hf", "Pd", "Pd", "Hf", "Ge", "Ge", "Ge", "Ge", "Ge", "Ge", "Hf", "Si", "Si", "Si", "Si", "Si", "Si", "Si", "Ge", "Ge", "Ge", "Ge", "Ge", "Ge", "Ge", "Si", "Si", "Si", "Si", "Si", "Si", "Si", "Ge", "Ge", "Ge", "Ge", "Ge", "Ge", "Ge", "Si", "Si", "Si", "Si", "Si", "Si", "Si", "Ge", "Ge", "Ge", "Ge", "Ge", "Ge", "Ge", "Si", "Si", "Si", "Si", "Si", "Si", "Si", "Ge", "Ge", "Ge", "Ge", "Ge", "Ge", "Ge", "Si", "Si", "Si", "Si", "Si", "Si", "Si", "Ge", "Ge", "Ge", "Ge", "Ge", "Ge", "Ge", "Si", "Si", "Si", "Si", "Si", "Si", "Si", "Ge", "Ge", "Ge", "Ge", "Ge", "Ge", "Ge", "Si", "Si", "Si", "Si", "Si", "Si", "Si", "Ge", "Ge", "Ge", "Ge", "Hf", "Ge", "Ge", "Ge", "Hf", "Si", "Si", "Si", "Si", "Si", "Si", "Hf", "Hf", "Hf", "Hf", "Hf", "Hf", "Hf", "Hf", "Hf", "Hf", "Pd", "Pd", "Pd", "Pd", "Pd", "Pd", "Pd", "Pd", "Pd", "Pd", "Hf", "Hf", "Hf", "Hf", "Hf", "Hf", "Hf", "Hf", "Hf", "Hf", "Hf", "Hf", "Hf", "Hf", "Hf", "Hf", "Hf", "Hf", "Hf", "Hf", "Pd", "Pd", "Pd", "Pd", "Pd", "Pd", "Pd", "Pd", "Pd", "Pd", "Hf", "Hf", "Hf", "Hf", "Hf", "Hf", "Hf", "Hf", "Hf", "Hf", "Hf", "Hf", "Hf", "Hf", "Hf", "Hf", "Hf", "Hf", "Hf", "Hf"], "cartesian_positions_angstrom": [[-9.312, 4.485, -15.279], [-2.039, 2.912, -15.342], [1.376, 3.658, -15.05], [-4.054, 9.052, -15.156], [-0.248, 7.096, -14.908], [3.648, 7.514, -15.01], [-6.371, 5.058, -14.935], [-7.601, 8.464, -14.876], [-4.848, 2.363, -14.354], [-5.343, 7.09, -14.284], [-3.589, 5.141, -14.212], [-0.811, 4.819, -14.175], [-5.985, 10.002, -14.0], [1.54, 8.404, -14.033], [-7.759, 3.592, -13.053], [-10.427, 4.364, -12.999], [-8.866, 6.559, -13.014], [-0.617, 2.266, -13.012], [-1.291, 8.073, -12.782], [2.924, 6.062, -12.824], [-3.908, 8.341, -12.412], [-6.742, 7.961, -12.383], [-3.376, 3.503, -12.288], [0.865, 4.375, -12.252], [-5.433, 5.478, -12.064], [-1.86, 5.647, -11.818], [-6.079, 10.097, -11.565], [-5.521, 2.506, -11.521], [0.952, 8.853, -11.331], [-7.968, 5.242, -10.597], [0.43, 6.232, -10.518], [-0.234, 1.415, -10.363], [-7.799, 2.687, -10.32], [-8.098, 10.651, -10.254], [-3.861, 6.814, -10.186], [-3.812, 3.937, -9.642], [-5.935, 5.829, -9.236], [-5.721, 1.966, -9.158], [-9.903, 5.76, -9.168], [-1.825, 5.89, -9.111], [-5.952, 9.901, -9.088], [-2.118, 1.856, -8.889], [1.99, 5.892, -8.813], [-5.918, 7.836, -7.79], [-1.957, 7.869, -7.7], [-5.848, 3.911, -7.646], [-9.747, 7.717, -7.71], [-9.817, 3.931, -7.608], [-1.89, 3.916, -7.591], [1.889, 7.823, -7.422], [0.008, 0.009, -6.196], [0.084, 3.909, -6.257], [-7.836, 3.929, -6.258], [-7.814, 7.821, -6.278], [-0.095, 7.847, -6.183], [-3.897, 3.935, -6.227], [-3.956, 7.84, -6.327], [0.0, 1.96, -4.852], [0.0, 5.881, -4.852], [-7.841, 5.881, -4.852], [-7.841, 9.802, -4.852], [-3.921, 1.96, -4.852], [-3.921, 5.881, -4.852], [-3.921, 9.802, -4.852], [-5.881, 9.802, -3.465], [-9.802, 5.881, -3.465], [-5.881, 1.96, -3.465], [-5.881, 5.881, -3.465], [1.96, 5.881, -3.465], [-1.96, 1.96, -3.465], [-1.96, 5.881, -3.465], [-9.802, 3.921, -2.079], [1.96, 3.921, -2.079], [-5.881, 3.921, -2.079], [-5.881, 7.841, -2.079], [1.96, 7.841, -2.079], [-1.96, 3.921, -2.079], [-1.96, 7.841, -2.079], [-3.921, 7.841, -0.693], [-7.841, 3.921, -0.693], [0.0, 7.841, -0.693], [-3.921, 3.921, -0.693], [-7.841, 7.841, -0.693], [0.0, 0.0, -0.693], [0.0, 3.921, -0.693], [-3.921, 9.802, 0.693], [-7.841, 5.881, 0.693], [-3.921, 1.96, 0.693], [-3.921, 5.881, 0.693], [-7.841, 9.802, 0.693], [0.0, 1.96, 0.693], [0.0, 5.881, 0.693], [-1.96, 5.881, 2.079], [-5.881, 1.96, 2.079], [1.96, 5.881, 2.079], [-1.96, 1.96, 2.079], [-5.881, 5.881, 2.079], [-5.881, 9.802, 2.079], [-9.802, 5.881, 2.079], [-1.96, 7.841, 3.465], [-5.881, 3.921, 3.465], [1.96, 7.841, 3.465], [-1.96, 3.921, 3.465], [-5.881, 7.841, 3.465], [-9.802, 3.921, 3.465], [1.96, 3.921, 3.465], [0.0, 3.921, 4.852], [0.0, 7.841, 4.852], [-7.841, 7.841, 4.852], [0.0, 0.0, 4.852], [-3.921, 3.921, 4.852], [-3.921, 7.841, 4.852], [-7.841, 3.921, 4.852], [0.1, 5.856, 6.22], [-3.895, 1.95, 6.191], [-7.832, 9.785, 6.257], [0.008, 1.99, 6.276], [-4.022, 5.894, 6.208], [-3.916, 9.8, 6.249], [-7.799, 5.885, 6.262], [-1.97, 5.9, 7.42], [-5.815, 2.13, 7.623], [-9.751, 6.06, 7.662], [-5.907, 9.688, 7.701], [-2.0, 1.936, 7.629], [-5.886, 5.94, 7.762], [2.052, 5.77, 7.774], [-1.786, 7.885, 8.782], [-9.901, 3.981, 8.845], [1.921, 7.848, 9.128], [-2.446, 3.969, 8.784], [-0.071, 5.802, 9.49], [-5.639, 4.069, 9.278], [-9.474, 7.815, 9.375], [-6.178, 7.787, 9.376], [-3.902, 9.757, 9.534], [-3.832, 6.993, 9.767], [-0.986, 3.646, 10.647], [-8.029, 4.615, 10.24], [-7.791, 11.89, 10.414], [0.642, 7.549, 11.385], [-4.076, 2.096, 11.458], [-1.566, 1.582, 12.118], [-3.452, 4.739, 11.281], [2.792, 5.832, 11.58], [-1.963, 7.981, 11.517], [-7.592, 6.781, 11.679], [-10.511, 6.364, 11.591], [-5.747, 10.988, 11.845], [-6.379, 3.338, 11.893], [-4.871, 7.981, 12.026], [-0.45, 5.361, 12.579], [4.23, 7.984, 13.789], [-6.958, 9.009, 13.335], [-5.463, 5.558, 13.378], [-8.466, 4.898, 13.652], [2.174, 4.044, 13.63], [1.425, 6.983, 13.742], [-2.755, 6.439, 13.525], [-3.216, 9.326, 13.832], [-4.199, 2.413, 13.843], [-0.479, 3.048, 14.014], [-1.878, 1.205, 15.392], [-5.427, 10.571, 15.273], [1.4, 1.987, 15.486], [0.163, 5.149, 15.575], [-1.102, 8.089, 15.148], [-6.256, 3.681, 15.207], [-7.368, 6.804, 15.354], [3.243, 5.916, 15.471], [-2.94, 4.333, 15.193], [-4.384, 7.462, 15.424], [4.205, 7.884, 17.447], [-3.228, 9.485, 17.274], [-8.27, 4.691, 17.382], [2.268, 3.99, 17.519], [1.054, 7.14, 17.424], [-4.114, 2.383, 17.216], [-5.247, 5.47, 17.398], [-6.332, 8.681, 17.468], [-0.879, 3.135, 17.409], [-2.13, 6.332, 17.356], [-5.471, 10.703, 19.17], [-1.147, 8.313, 19.134], [-6.045, 3.479, 19.178], [-7.409, 6.762, 19.164], [3.397, 5.842, 19.198], [-2.132, 1.363, 19.01], [-3.053, 4.277, 19.0], [-4.202, 7.471, 18.98], [1.494, 1.89, 19.08], [-0.093, 5.203, 19.04], [4.184, 7.939, 20.749], [-3.293, 9.416, 20.762], [-8.265, 4.723, 20.846], [2.214, 3.941, 20.819], [1.074, 7.103, 20.699], [-3.998, 2.407, 20.808], [-5.208, 5.574, 20.866], [-6.348, 8.674, 20.876], [-0.892, 3.138, 20.777], [-2.147, 6.258, 20.728], [-5.417, 10.689, 22.929], [-1.084, 8.194, 22.653], [-6.146, 3.465, 22.754], [-7.368, 6.748, 22.897], [3.182, 5.996, 22.719], [-1.899, 1.18, 22.875], [-3.0, 4.308, 22.889], [-4.18, 7.539, 22.921], [1.205, 1.962, 22.81], [0.029, 5.199, 22.73]]}, "structure_relaxed_in_r2scan": {"lattice_angstrom": [[3.921, 7.841, 0.0], [-11.762, 3.921, 0.0], [4.145, 1.061, 39.631]], "species": ["Pd", "Pd", "Pd", "Pd", "Pd", "Pd", "Pd", "Pd", "Hf", "Si", "Pd", "Ge", "Si", "Si", "Hf", "Si", "Hf", "Hf", "Ge", "Hf", "Hf", "Si", "Si", "Si", "Hf", "Hf", "Pd", "Pd", "Hf", "Ge", "Ge", "Ge", "Ge", "Ge", "Ge", "Hf", "Si", "Si", "Si", "Si", "Si", "Si", "Si", "Ge", "Ge", "Ge", "Ge", "Ge", "Ge", "Ge", "Si", "Si", "Si", "Si", "Si", "Si", "Si", "Ge", "Ge", "Ge", "Ge", "Ge", "Ge", "Ge", "Si", "Si", "Si", "Si", "Si", "Si", "Si", "Ge", "Ge", "Ge", "Ge", "Ge", "Ge", "Ge", "Si", "Si", "Si", "Si", "Si", "Si", "Si", "Ge", "Ge", "Ge", "Ge", "Ge", "Ge", "Ge", "Si", "Si", "Si", "Si", "Si", "Si", "Si", "Ge", "Ge", "Ge", "Ge", "Ge", "Ge", "Ge", "Si", "Si", "Si", "Si", "Si", "Si", "Si", "Ge", "Ge", "Ge", "Ge", "Ge", "Ge", "Ge", "Si", "Si", "Si", "Si", "Si", "Si", "Si", "Ge", "Ge", "Ge", "Ge", "Hf", "Ge", "Ge", "Ge", "Hf", "Si", "Si", "Si", "Si", "Si", "Si", "Hf", "Hf", "Hf", "Hf", "Hf", "Hf", "Hf", "Hf", "Hf", "Hf", "Pd", "Pd", "Pd", "Pd", "Pd", "Pd", "Pd", "Pd", "Pd", "Pd", "Hf", "Hf", "Hf", "Hf", "Hf", "Hf", "Hf", "Hf", "Hf", "Hf", "Hf", "Hf", "Hf", "Hf", "Hf", "Hf", "Hf", "Hf", "Hf", "Hf", "Pd", "Pd", "Pd", "Pd", "Pd", "Pd", "Pd", "Pd", "Pd", "Pd", "Hf", "Hf", "Hf", "Hf", "Hf", "Hf", "Hf", "Hf", "Hf", "Hf", "Hf", "Hf", "Hf", "Hf", "Hf", "Hf", "Hf", "Hf", "Hf", "Hf"], "cartesian_positions_angstrom": [[-9.344, 4.503, -15.297], [-2.016, 2.917, -15.335], [1.326, 3.656, -15.02], [-4.03, 9.067, -15.133], [-0.231, 7.089, -14.989], [3.684, 7.556, -14.864], [-6.314, 5.011, -14.879], [-7.675, 8.532, -14.864], [-4.891, 2.423, -14.321], [-5.416, 7.114, -14.274], [-3.582, 5.139, -14.146], [-0.836, 4.851, -14.156], [-5.992, 9.986, -13.984], [1.528, 8.386, -14.008], [-7.756, 3.576, -13.073], [-10.421, 4.384, -12.965], [-8.846, 6.562, -12.996], [-0.634, 2.276, -12.995], [-1.269, 8.029, -12.856], [2.933, 6.086, -12.704], [-3.891, 8.331, -12.418], [-6.747, 7.962, -12.339], [-3.434, 3.557, -12.234], [0.873, 4.342, -12.257], [-5.472, 5.48, -12.022], [-1.849, 5.651, -11.752], [-6.046, 10.093, -11.537], [-5.532, 2.453, -11.488], [0.952, 8.933, -11.301], [-7.95, 5.182, -10.579], [0.572, 6.286, -10.763], [-0.223, 1.424, -10.348], [-7.776, 2.655, -10.285], [-8.001, 10.695, -10.156], [-3.901, 6.814, -10.189], [-3.802, 3.962, -9.58], [-5.962, 5.799, -9.193], [-5.697, 1.95, -9.128], [-9.887, 5.794, -9.163], [-1.909, 5.913, -9.094], [-5.954, 9.879, -9.035], [-2.084, 1.89, -8.855], [1.957, 5.903, -8.89], [-5.923, 7.806, -7.756], [-1.936, 7.858, -7.674], [-5.872, 3.879, -7.622], [-9.75, 7.757, -7.715], [-9.796, 3.95, -7.608], [-1.898, 3.927, -7.553], [1.889, 7.817, -7.459], [0.003, 0.002, -6.21], [0.088, 3.917, -6.25], [-7.842, 3.929, -6.234], [-7.829, 7.827, -6.264], [-0.067, 7.843, -6.175], [-3.899, 3.926, -6.218], [-3.942, 7.834, -6.311], [0.0, 1.96, -4.852], [0.0, 5.881, -4.852], [-7.841, 5.881, -4.852], [-7.841, 9.802, -4.852], [-3.921, 1.96, -4.852], [-3.921, 5.881, -4.852], [-3.921, 9.802, -4.852], [-5.881, 9.802, -3.465], [-9.802, 5.881, -3.465], [-5.881, 1.96, -3.465], [-5.881, 5.881, -3.465], [1.96, 5.881, -3.465], [-1.96, 1.96, -3.465], [-1.96, 5.881, -3.465], [-9.802, 3.921, -2.079], [1.96, 3.921, -2.079], [-5.881, 3.921, -2.079], [-5.881, 7.841, -2.079], [1.96, 7.841, -2.079], [-1.96, 3.921, -2.079], [-1.96, 7.841, -2.079], [-3.921, 7.841, -0.693], [-7.841, 3.921, -0.693], [0.0, 7.841, -0.693], [-3.921, 3.921, -0.693], [-7.841, 7.841, -0.693], [0.0, 0.0, -0.693], [0.0, 3.921, -0.693], [-3.921, 9.802, 0.693], [-7.841, 5.881, 0.693], [-3.921, 1.96, 0.693], [-3.921, 5.881, 0.693], [-7.841, 9.802, 0.693], [0.0, 1.96, 0.693], [0.0, 5.881, 0.693], [-1.96, 5.881, 2.079], [-5.881, 1.96, 2.079], [1.96, 5.881, 2.079], [-1.96, 1.96, 2.079], [-5.881, 5.881, 2.079], [-5.881, 9.802, 2.079], [-9.802, 5.881, 2.079], [-1.96, 7.841, 3.465], [-5.881, 3.921, 3.465], [1.96, 7.841, 3.465], [-1.96, 3.921, 3.465], [-5.881, 7.841, 3.465], [-9.802, 3.921, 3.465], [1.96, 3.921, 3.465], [0.0, 3.921, 4.852], [0.0, 7.841, 4.852], [-7.841, 7.841, 4.852], [0.0, 0.0, 4.852], [-3.921, 3.921, 4.852], [-3.921, 7.841, 4.852], [-7.841, 3.921, 4.852], [0.086, 5.851, 6.216], [-3.893, 1.955, 6.189], [-7.838, 9.789, 6.241], [0.015, 1.986, 6.28], [-4.036, 5.888, 6.207], [-3.924, 9.795, 6.238], [-7.794, 5.889, 6.274], [-1.988, 5.896, 7.405], [-5.825, 2.129, 7.576], [-9.75, 6.01, 7.666], [-5.912, 9.645, 7.662], [-1.999, 1.965, 7.624], [-5.878, 5.949, 7.794], [2.054, 5.713, 7.735], [-1.793, 7.882, 8.79], [-9.891, 3.919, 8.848], [1.907, 7.825, 9.072], [-2.459, 3.988, 8.798], [-0.097, 5.773, 9.448], [-5.694, 4.028, 9.256], [-9.496, 7.778, 9.367], [-6.17, 7.818, 9.423], [-3.889, 9.76, 9.499], [-3.835, 6.992, 9.757], [-1.004, 3.639, 10.644], [-8.033, 4.632, 10.219], [-7.819, 11.924, 10.381], [0.634, 7.566, 11.27], [-4.114, 2.095, 11.423], [-1.622, 1.588, 12.139], [-3.464, 4.74, 11.301], [2.796, 5.844, 11.548], [-1.979, 7.967, 11.536], [-7.614, 6.773, 11.688], [-10.521, 6.332, 11.605], [-5.775, 10.979, 11.778], [-6.398, 3.362, 11.882], [-4.904, 7.982, 12.051], [-0.431, 5.377, 12.527], [4.22, 8.018, 13.762], [-7.01, 9.033, 13.296], [-5.349, 5.499, 13.421], [-8.44, 4.89, 13.658], [2.15, 4.083, 13.666], [1.394, 7.011, 13.714], [-2.667, 6.443, 13.603], [-3.192, 9.355, 13.818], [-4.139, 2.42, 13.823], [-0.497, 3.082, 13.984], [-1.886, 1.225, 15.421], [-5.414, 10.578, 15.276], [1.375, 1.997, 15.462], [0.148, 5.194, 15.546], [-1.099, 8.187, 15.244], [-6.215, 3.669, 15.237], [-7.354, 6.839, 15.287], [3.25, 5.953, 15.466], [-2.952, 4.343, 15.255], [-4.329, 7.478, 15.432], [4.232, 7.89, 17.43], [-3.222, 9.515, 17.294], [-8.284, 4.756, 17.34], [2.293, 3.99, 17.451], [1.067, 7.145, 17.438], [-4.077, 2.408, 17.246], [-5.23, 5.472, 17.38], [-6.334, 8.665, 17.47], [-0.871, 3.179, 17.402], [-2.117, 6.347, 17.368], [-5.431, 10.709, 19.104], [-1.134, 8.319, 19.132], [-6.119, 3.554, 19.223], [-7.346, 6.734, 19.196], [3.354, 5.867, 19.182], [-2.051, 1.358, 19.051], [-3.081, 4.329, 19.019], [-4.167, 7.45, 18.98], [1.45, 1.934, 19.071], [-0.042, 5.216, 19.088], [4.21, 7.941, 20.792], [-3.297, 9.425, 20.791], [-8.308, 4.735, 20.852], [2.235, 3.949, 20.821], [1.094, 7.131, 20.722], [-4.005, 2.438, 20.824], [-5.196, 5.597, 20.912], [-6.353, 8.715, 20.914], [-0.898, 3.17, 20.828], [-2.117, 6.276, 20.768], [-5.415, 10.71, 22.992], [-1.078, 8.228, 22.683], [-6.163, 3.494, 22.78], [-7.361, 6.738, 22.9], [3.19, 5.986, 22.733], [-1.902, 1.208, 22.89], [-2.989, 4.335, 22.901], [-4.186, 7.578, 22.951], [1.214, 2.015, 22.818], [0.065, 5.214, 22.745]]}}], "notes_on_the_results": {"notes": ["in all of its cells the two crystals have mixed, so the interface isn't abrupt: the barrier there is that of the mixed layer found, and not of the contact's own crystal and face, and the interface energy includes the heat of that reaction, as far as this thin cell and short search let it go", "the search could add or remove atoms at the chemical potentials given, as if from a reservoir, and the interface energy includes what that gained; had the two crystals been their only source, with pure elements left over, the same cells would give 0.31 J/m², or less if those elements reacted in turn"]}, "run_times": ["structure search with the learned potential PET-MAD, 3 runs (156 to 212 atoms): 763 to 1,095 s each on 16 vCPUs (AMD EPYC).", "r²SCAN relaxation in our DFT code, 2 runs (156 to 171 atoms): 406 to 951 s each on 16 vCPUs (AMD EPYC).", "r²SCAN single point in our DFT code (156 atoms): 687 s on 60 vCPUs (AMD EPYC).", "r²SCAN single point in our DFT code (171 atoms): 261 s on 16 vCPUs (AMD EPYC).", "r²SCAN relaxation in our DFT code (212 atoms): 349 s on 60 vCPUs (AMD EPYC).", "r²SCAN single point in our DFT code (212 atoms): 230 s on 60 vCPUs (AMD EPYC)."]}